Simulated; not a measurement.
{"material": "amorphous Ba₀.₆Ti₀.₄O₁.₄ on GaN", "family": "amorphous insulators on GaN and silicon carbide", "design": {"channel": "GaN", "host": "Ba", "guest": "Ti", "share": 0.4, "nitrogen": 0}, "what": "one cell of amorphous Ba₀.₆Ti₀.₄O₁.₄", "formula": "Ba24Ti16O56", "method": "Quenched from the melt with the learned potential PET-MAD, which also gave the vibrations, and relaxed with its cell in r²SCAN (our DFT code). The gap with vibrations is from one snapshot, so its difference from the gap at rest is noisy. A gap is at Γ. It passes over one filled level for every 20 anions, and up to as many empty ones that are spread over fewer than ten atoms. The optical permittivity is from r²SCAN in VASP.", "check_against_measurements": {"summary": "Barriers for holes were compared with 18 photoemission values from three groups, mostly of simple oxides on GaN. A change of insulator within one group's values was 0.63 eV off, against 1.03 eV for predicting no change, but among the metal oxides alone it was hardly better than predicting no change. Barriers for electrons failed the same check (1.6 eV off, no better than no change), and oxynitrides, the interface's own dipole and the other properties are unchecked.", "properties": {"barrier for holes": {"bar": "missed, with an error in a change of 0.63 eV, where 0.5 was allowed and predicting no change gives 1.03", "least_change_taken_as_resolved": "0.65 eV"}}, "failed": {"barrier for electrons": "an error in a change of 1.63 eV, against a bar of 0.50 and 1.60 for predicting no change"}}, "known_limit": "Against 12 measured cases on GaN and SiC, ten of this method's conduction edges were within about 0.8 eV, as often high as low. MgO's was about 3 eV too low, and that of an oxide of Al and Ti 1.5 eV too high. So a change in the barrier for electrons between insulators was no better than predicting none.", "caveats": ["By our own rule, a cell is partly crystallised if its cations' strongest Bragg peak is over half a perfect crystal's. Glassy ones have 0.15 to 0.4 of it, and some lie between.", "The hybrid's gaps of these glasses can miss those of real films by about 2 eV either way. Silica's is 9.9 eV against a measured 8.9 (Afanas'ev and Stesmans, 2000), and MgO's barriers on GaN are 2.3 eV for holes and 0.1 for electrons, against a measured 1.2 and 2.8 (Supardan and colleagues, 2019)."], "quench_ps": 13.8, "partly_crystallised": false, "density_g_cm3": 4.444, "optical_permittivity_zz": 3.334, "gap_ev": {"r2scan": 3.58, "hse06": 4.579, "dielectric_dependent_pbe0": 5.759, "dielectric_dependent_pbe0_with_vibrations": 5.454}, "cations": {"Ba": {"anions_around": 6.125, "median_bond_angstrom": 2.731}, "Ti": {"anions_around": 4.312, "median_bond_angstrom": 1.826}}, "largest_force_left_ev_angstrom": 0.353, "structure_from_learned_potential": {"lattice_angstrom": [[12.35, 0.0, 0.0], [0.0, 12.35, 0.0], [0.0, 0.0, 12.35]], "sites_fractional": [["Ba", 0.7846, 0.1469, 0.3611], ["O", 0.8266, 0.598, 0.8612], ["Ba", 0.3459, 0.6466, 0.5532], ["O", 0.2785, 0.0656, 0.6319], ["O", 0.0189, 0.1935, 0.0931], ["O", 0.8821, 0.306, 0.2583], ["Ba", 0.3863, 0.6553, 0.1096], ["Ba", 0.672, 0.5724, 0.7238], ["Ba", 0.2524, 0.2238, 0.031], ["Ba", 0.9742, 0.4514, 0.8519], ["Ba", 0.0397, 0.6247, 0.5902], ["Ti", 0.7934, 0.7487, 0.5236], ["Ti", 0.9535, 0.2845, 0.6304], ["O", 0.0754, 0.9797, 0.6312], ["O", 0.4103, 0.2775, 0.9035], ["O", 0.2274, 0.7995, 0.6517], ["Ti", 0.5165, 0.3853, 0.5538], ["O", 0.915, 0.2513, 0.7661], ["Ba", 0.057, 0.0829, 0.8171], ["O", 0.5399, 0.682, 0.9601], ["O", 0.5183, 0.7904, 0.4963], ["O", 0.7602, 0.7643, 0.3765], ["O", 0.9444, 0.6539, 0.3035], ["O", 0.7291, 0.5531, 0.261], ["Ti", 0.5544, 0.311, 0.9205], ["O", 0.923, 0.8055, 0.5655], ["Ba", 0.1827, 0.87, 0.0213], ["Ti", 0.8105, 0.6752, 0.2566], ["O", 0.0871, 0.4188, 0.1739], ["Ti", 0.9314, 0.951, 0.6106], ["O", 0.4457, 0.4067, 0.4262], ["O", 0.5204, 0.765, 0.2355], ["O", 0.3671, 0.6742, 0.3474], ["O", 0.3035, 0.8325, 0.2051], ["O", 0.5764, 0.4427, 0.8611], ["Ba", 0.7542, 0.1825, 0.0388], ["O", 0.5037, 0.8997, 0.9081], ["O", 0.87, 0.9786, 0.7375], ["O", 0.1975, 0.5948, 0.7432], ["Ti", 0.9676, 0.3301, 0.1452], ["Ba", 0.4746, 0.3506, 0.2301], ["O", 0.1809, 0.6233, 0.0729], ["Ti", 0.401, 0.8176, 0.3129], ["O", 0.9778, 0.427, 0.6257], ["Ba", 0.1533, 0.6302, 0.2998], ["O", 0.7043, 0.7871, 0.6372], ["O", 0.843, 0.2568, 0.5379], ["Ba", 0.2478, 0.0405, 0.2803], ["O", 0.1796, 0.5406, 0.4749], ["O", 0.8635, 0.0361, 0.1969], ["Ti", 0.1834, 0.479, 0.0726], ["O", 0.0816, 0.9674, 0.1814], ["O", 0.5782, 0.1774, 0.3188], ["O", 0.6345, 0.199, 0.869], ["O", 0.9613, 0.981, 0.9834], ["O", 0.3207, 0.7429, 0.8874], ["O", 0.8847, 0.3818, 0.038], ["Ba", 0.8814, 0.7998, 0.8798], ["O", 0.8636, 0.0122, 0.4984], ["O", 0.0837, 0.7784, 0.8447], ["O", 0.0891, 0.2164, 0.6103], ["O", 0.5431, 0.245, 0.5897], ["Ba", 0.4484, 0.0825, 0.4944], ["O", 0.3167, 0.8834, 0.4433], ["Ba", 0.571, 0.6156, 0.3839], ["Ba", 0.6289, 0.8565, 0.0929], ["Ti", 0.1903, 0.8784, 0.5192], ["O", 0.3943, 0.1669, 0.1778], ["Ba", 0.4097, 0.0698, 0.8137], ["Ti", 0.4701, 0.7689, 0.8676], ["O", 0.638, 0.4669, 0.5381], ["Ba", 0.9646, 0.888, 0.3423], ["O", 0.2332, 0.0509, 0.9307], ["Ba", 0.8311, 0.4412, 0.4294], ["Ba", 0.7189, 0.5277, 0.0283], ["Ti", 0.1699, 0.1055, 0.5463], ["O", 0.3232, 0.4523, 0.1123], ["Ba", 0.2412, 0.3683, 0.5316], ["O", 0.4595, 0.9758, 0.2982], ["O", 0.5494, 0.9777, 0.6487], ["O", 0.8171, 0.6133, 0.5488], ["O", 0.1661, 0.4133, 0.9434], ["O", 0.612, 0.0567, 0.119], ["O", 0.4983, 0.7366, 0.722], ["Ti", 0.2056, 0.7325, 0.7834], ["O", 0.7975, 0.7303, 0.1216], ["O", 0.1269, 0.9983, 0.4408], ["O", 0.1189, 0.7778, 0.4506], ["Ba", 0.7145, 0.1439, 0.6859], ["Ti", 0.9801, 0.0455, 0.1123], ["Ba", 0.3569, 0.4767, 0.8394], ["O", 0.4168, 0.4533, 0.6442], ["Ti", 0.5146, 0.0898, 0.2213], ["O", 0.6066, 0.3314, 0.0583], ["O", 0.2494, 0.177, 0.4448], ["Ti", 0.5628, 0.8358, 0.6239]]}, "structure_after_r2scan": {"lattice_angstrom": [[12.212, -0.384, -0.581], [-0.384, 12.468, -0.121], [-0.581, -0.121, 12.208]], "sites_fractional": [["Ba", 0.8, 0.1336, 0.355], ["O", 0.8166, 0.6005, 0.8549], ["Ba", 0.3488, 0.6402, 0.5559], ["O", 0.2787, 0.1115, 0.656], ["O", 0.9975, 0.1752, 0.0785], ["O", 0.8964, 0.2918, 0.2518], ["Ba", 0.3913, 0.6608, 0.104], ["Ba", 0.6526, 0.5717, 0.714], ["Ba", 0.2831, 0.2263, 0.0296], ["Ba", 0.9696, 0.4666, 0.8493], ["Ba", 0.0424, 0.615, 0.5665], ["Ti", 0.8062, 0.7591, 0.5402], ["Ti", 0.9713, 0.2844, 0.6287], ["O", 0.0144, 0.1184, 0.6319], ["O", 0.4033, 0.2725, 0.8789], ["O", 0.2341, 0.7965, 0.6515], ["Ti", 0.5012, 0.373, 0.5391], ["O", 0.9292, 0.2679, 0.7664], ["Ba", 0.0382, 0.1097, 0.85], ["O", 0.5573, 0.6915, 0.9737], ["O", 0.5086, 0.8102, 0.4982], ["O", 0.7761, 0.7556, 0.3848], ["O", 0.9377, 0.5939, 0.3464], ["O", 0.7026, 0.5495, 0.2576], ["Ti", 0.5508, 0.3148, 0.9084], ["O", 0.9419, 0.8128, 0.5964], ["Ba", 0.1734, 0.8692, 0.0165], ["Ti", 0.8173, 0.6494, 0.2815], ["O", 0.1085, 0.3938, 0.1788], ["Ti", 0.9443, 0.977, 0.6019], ["O", 0.402, 0.3155, 0.4302], ["O", 0.521, 0.7873, 0.2423], ["O", 0.3669, 0.6851, 0.3481], ["O", 0.3001, 0.8377, 0.2052], ["O", 0.5999, 0.4382, 0.8539], ["Ba", 0.7367, 0.1867, 0.0535], ["O", 0.5402, 0.9049, 0.9192], ["O", 0.8845, 0.9847, 0.729], ["O", 0.2145, 0.5891, 0.7373], ["Ti", 0.9736, 0.3155, 0.138], ["Ba", 0.5122, 0.3646, 0.2518], ["O", 0.1795, 0.601, 0.0695], ["Ti", 0.4059, 0.8284, 0.3182], ["O", 0.9669, 0.4298, 0.6234], ["Ba", 0.1478, 0.6392, 0.2845], ["O", 0.71, 0.8006, 0.6385], ["O", 0.8512, 0.248, 0.533], ["Ba", 0.2514, 0.0381, 0.2731], ["O", 0.1862, 0.5389, 0.4583], ["O", 0.8475, 0.0068, 0.1794], ["Ti", 0.1957, 0.4606, 0.0737], ["O", 0.071, 0.9612, 0.1841], ["O", 0.6049, 0.1923, 0.3335], ["O", 0.623, 0.1962, 0.872], ["O", 0.956, 0.9566, 0.9741], ["O", 0.3355, 0.7631, 0.8951], ["O", 0.889, 0.3787, 0.0357], ["Ba", 0.8857, 0.797, 0.8275], ["O", 0.8447, 0.9807, 0.4871], ["O", 0.0935, 0.7532, 0.8351], ["O", 0.1309, 0.2831, 0.5957], ["O", 0.5559, 0.2593, 0.6106], ["Ba", 0.4324, 0.1061, 0.5081], ["O", 0.304, 0.9084, 0.4419], ["Ba", 0.5762, 0.6458, 0.3902], ["Ba", 0.6643, 0.8617, 0.1136], ["Ti", 0.1934, 0.8696, 0.5212], ["O", 0.4057, 0.1717, 0.1941], ["Ba", 0.4168, 0.0602, 0.8271], ["Ti", 0.4891, 0.7764, 0.8765], ["O", 0.6056, 0.4542, 0.4712], ["Ba", 0.9543, 0.8801, 0.3361], ["O", 0.2317, 0.0474, 0.9416], ["Ba", 0.8111, 0.4303, 0.441], ["Ba", 0.7218, 0.5321, 0.0223], ["Ti", 0.1569, 0.1335, 0.5703], ["O", 0.3365, 0.4495, 0.1307], ["Ba", 0.1935, 0.3526, 0.3961], ["O", 0.4617, 0.9891, 0.3227], ["O", 0.5534, 0.9911, 0.6572], ["O", 0.8044, 0.6205, 0.5626], ["O", 0.167, 0.3901, 0.9421], ["O", 0.6124, 0.054, 0.1454], ["O", 0.5086, 0.7511, 0.727], ["Ti", 0.219, 0.7245, 0.7838], ["O", 0.8374, 0.7246, 0.1628], ["O", 0.0935, 0.9738, 0.5324], ["O", 0.1129, 0.7761, 0.4334], ["Ba", 0.72, 0.1561, 0.693], ["Ti", 0.9655, 0.0265, 0.1038], ["Ba", 0.2816, 0.3886, 0.7436], ["O", 0.4367, 0.4673, 0.6265], ["Ti", 0.5227, 0.0957, 0.2432], ["O", 0.5963, 0.3323, 0.0554], ["O", 0.1983, 0.1468, 0.4334], ["Ti", 0.5681, 0.8518, 0.6297]]}, "run_times": ["r²SCAN and HSE06 on the channel's crystal in our DFT code (4 atoms): 11 s on 16 vCPUs (Intel Xeon).", "melt, quench and vibrations of the glass with PET-MAD, 6 runs (96 atoms): 1,860 to 1,978 s each on 4 vCPUs (AMD EPYC).", "r²SCAN relaxation of the glass in our DFT code, 6 runs (96 atoms): 281 to 970 s each on 16 vCPUs (AMD EPYC, Intel Xeon).", "levels of the glass in our DFT code, once with HSE06 and twice with dielectric-dependent PBE0, 6 runs (96 atoms): 340 to 769 s each on 16 vCPUs (AMD EPYC, Intel Xeon).", "melt and quench of the insulator on the channel with PET-MAD, 10 runs (278 atoms): 616 to 1,080 s each on 16 vCPUs (AMD EPYC, Intel Xeon).", "r²SCAN relaxation of the stack in our DFT code, 10 runs (368 atoms): 624 to 1,357 s each on 16 vCPUs (Intel Xeon)."]}